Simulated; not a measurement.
{"formula": "Sr2MgReO6", "space_group": "C2/m", "property": "plasma frequency and Fermi velocity", "method": {"name": "r²SCAN", "program": "The DFT code and BoltzTraP2 26.3.1", "known_error": "In our tests on 28 metals, its plasma frequencies missed the measured ones by 13% in the median and were mostly too high, most of all in the magnets Fe and FeSn, at 1.7 and 2.6 times the measured."}, "notes": ["BoltzTraP2 interpolated the bands from 1305 irreducible k-points. The sums over the Fermi surface are at 300 K, without spin–orbit coupling. The plasma frequency is Drude's, unscreened. All electrons are taken to have one mean free path λ, which isn't calculated. Correlations that make electrons heavier are left out.", "These are the figures of the magnetic order that is given, and can change much with that order.", "The remaining notes are on the crystal's structure and ground state.", "Without a U, r²SCAN can turn an insulating oxide or halide with moments into a metal.", "The magnetic orders were compared without spin–orbit coupling, which is strong on Re, and can change which is lowest.", "r²SCAN can give a metal moments that are too large, or that the real one lacks, and can choose the wrong order."], "structure": {"cell": {"a": 9.651, "b": 5.559, "c": 5.601, "beta": 125.41}, "sites": [["Sr", "4i", 0.2499, 0, 0.749], ["Mg", "2a", 0, 0, 0], ["Re", "2d", 0, 0.5, 0.5], ["O", "4i", 0.2586, 0, 0.2182], ["O", "8j", 0.0206, 0.2582, 0.2795]], "relaxed_in": "r²SCAN", "starting_structure": "a measured one from the Crystallography Open Database"}, "values": {"plasma_frequency_eV": 1.64, "rms_fermi_velocity_1e5_m_per_s": 1.88, "resistivity_times_mean_free_path_1e-16_ohm_m2": 37.6, "lowest_plasma_frequency_eV": 1.44, "highest_plasma_frequency_eV": 1.84, "resistivity_times_mean_free_path_along_best_axis_1e-16_ohm_m2": 31.2, "resistivity_times_mean_free_path_along_worst_axis_1e-16_ohm_m2": 44.3, "spin_polarisation_of_current_percent": 100}, "ground_state": {"method": "r²SCAN", "program": "dft", "energy_above_hull_meV_per_atom": 0, "magnetic_order": "ferromagnetic"}, "notes_on_the_results": {"notes": ["The plasma frequency is 1.84 eV along b, 1.63 at 9° from c and 1.44 at 9° from the normal to the bc plane, with a root mean square of 1.64.", "The resistivity times λ is 31.2 × 10⁻¹⁶ Ω m² along b, 39.5 at 7° from the normal to the ab plane and 44.3 at 7° from a, with a harmonic mean of 37.6.", "The mean plasma frequency is 1.64 eV for the majority spin and 0.00 eV for the minority spin, which add in squares. In these sums the two spins have 0.36 and 0.00 states per eV and atom. With one relaxation time, the current's spin polarisation is 100%, in favour of the majority spin.", "The remaining notes are on the crystal's structure and ground state.", "The crystal's relaxation began in space group I4/mmm with 10 atoms in the primitive cell, and didn't keep that symmetry.", "The ground state's Fermi level lies about 0.5 eV above a gap of about 1.9 eV, with 1 electron between them for every 10 atoms."]}, "run_times": {"this_property": ["r²SCAN single point with band energies, 5 runs (10 atoms, 700 k-points, spin-polarised): from 25 s (bands at 164 k-points) to 49 s (bands at 1,305 k-points) on 16 vCPUs (AMD EPYC), summing to 3.1 min.", "BoltzTraP2, band interpolation and Boltzmann transport, 3 runs (10 atoms, 5 bands): from 5 s (164 irreducible k-points) to 10 s (1,305 irreducible k-points) on 4 vCPUs, summing to 20 s.", "Together these used 50 vCPU-minutes."]}}